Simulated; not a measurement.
{"material": "amorphous SiO₂/largely crystalline HfO₂ with an oxide layer of 75% Y and 25% Tl", "family": "dipole layers between amorphous silica and largely crystalline hafnia", "design": {"dopant": "Tl", "codopant": "Y", "share": 75}, "added_cations_1e14_per_cm2": {"Tl": 1.81, "Y": 5.44}, "method": "Learned potentials made this structure. NEP89 quenched the two films, and PET-MAD relaxed them, and then, with every mass set to 25 u, melted the middle of the stack at 5000 K, held it at 3200 K for 4.5 ps, cooled it to 1400 K in 9 ps and then to 100 K, and relaxed it. r²SCAN at 500 eV (PAW, Γ point, dipole correction) then relaxed it for up to 12 steps, towards 0.12 eV/Å. Atoms tagged 0 stayed where the potentials put them, and those tagged 2 moved as one body. The undoped stacks' and crystalline oxides' values were calculated beforehand in the DFT code, with the same PAW files. A threshold shift is the vacuum step of a blank, which is the same stack with a layer of HfO₂, less this stack's.", "check_against_measurements": "This method missed its check: for six elements, differences between mean shifts were 0.32 V off, where 0.25 was allowed and predicting no change gives 0.44. That supports a large change's direction, and not its size. The other quantities are unchecked. No measured shift was compared for Tl. Measured with Y alone, in other stacks: −0.14 V for 0.1 nm of its oxide, and −0.22 V for 0.7 nm (Zheng et al., IEEE Transactions on Electron Devices, 2022).", "limits": "There is no silicon channel, gate metal or fixed charge, and the layer was put at the interface by hand. The potentials have no explicit long-range electrostatics. PET-MAD's energies favour large dipoles more than r²SCAN's do, so it probably exaggerates differences between layers. The slab's free faces can set its gap. The melt's height is fixed by an assumed volume for each oxide, which the added thickness mostly repeats.", "note": "This is one small glass. Its step scatters from glass to glass by 0.6 to 1.2 V, depending on the layer, so only the mean of many is a prediction. A state's shares are as the DFT code divides it among the atoms, and another division would give other shares.", "zero_of_the_shifts": "The blank only adds HfO₂ to HfO₂, which should shift nothing, yet its vacuum step lies 0.26 ± 0.05 V from that of the stack with no layer, for an unknown cause. So the zero of these shifts is unsure by about that much, and those from the blank were mostly more negative than the measured ones.", "threshold_shift_of_all_cells_V": {"mean": -0.614, "standard_error": 0.071, "cells": 126, "mean_from_the_stack_with_no_layer": -0.345}, "r2SCAN": {"vacuum_step_hafnia_less_silica_eV": -0.542, "slab_gap_eV": 4.17, "highest_filled_state_shares": {"O": 0.95, "Si": 0.0, "Hf": 0.05, "Tl": 0.0, "Y": 0.0}, "lowest_empty_state_shares": {"O": 0.38, "Si": 0.01, "Hf": 0.31, "Tl": 0.19, "Y": 0.11}, "threshold_shift_V": -1.05, "largest_force_left_eV_per_angstrom": 0.109, "dopants": {"Tl": {"effective_coordination_number": 4.09, "oxygen_bond_angstrom": 2.631, "share_of_its_oxygens_on_Si": 0.8, "share_of_its_oxygens_on_Hf": 0.3}, "Y": {"effective_coordination_number": 5.49, "oxygen_bond_angstrom": 2.295, "share_of_its_oxygens_on_Si": 0.31, "share_of_its_oxygens_on_Hf": 0.77}}, "Si_O_Si_bridges": 43, "oxygens_on_one_Si": 10, "O_O_bonds": 0}, "structure_from_the_learned_potentials": {"cell_angstrom": [10.5, 10.5, 29.0], "elements": "O O O Si O O Si O O Si Si Si O O Si Si O Si O Si O Si Si Si O O Si O Si O O O Si Si O O Si O O Si O O Si O O O O O O O O O O Si O Si Si O O Si O O O O O O O O Si O O O O O O O Hf Hf Hf Hf Hf Hf O Hf O Hf O O O O Hf O Hf O O O Hf O O Hf O O O O O O Hf Hf O O O O Hf Hf O O O O O O O O O O Hf O O O O O Hf Hf Hf Hf O Hf O Hf O O O O O Hf Tl O Y O O O Tl O Y Y Y O O Y O O O Y", "tags": "100100001000001110111101111100100010100001000010111100110001100001110101211222212111111212221122221122111111212121212111212221212211222212121221111111111111111111", "positions_angstrom": [[10.168, 1.897, 12.884], [1.394, 6.51, 7.378], [8.62, 4.161, 5.121], [0.448, 6.483, 11.012], [8.257, 10.079, 8.66], [5.277, 7.773, 5.592], [3.845, 8.242, 6.16], [9.301, 0.424, 6.559], [5.192, 8.517, 9.915], [4.896, 7.31, 8.871], [1.675, 0.043, 8.746], [8.517, 4.153, 8.249], [9.757, 8.275, 7.292], [2.667, 0.768, 7.709], [8.327, 10.102, 10.339], [6.858, 2.34, 11.118], [5.793, 2.304, 12.297], [6.628, 7.547, 6.446], [4.306, 6.089, 9.746], [3.433, 0.965, 11.007], [4.08, 1.904, 9.851], [7.348, 7.732, 12.257], [4.367, 3.67, 6.163], [4.69, 8.737, 11.425], [9.785, 10.396, 11.046], [9.884, 5.322, 11.453], [8.315, 5.008, 11.13], [8.032, 7.806, 13.675], [2.022, 5.938, 5.995], [6.277, 7.185, 8.013], [7.855, 8.692, 11.018], [3.202, 4.806, 6.029], [3.911, 0.792, 6.699], [8.727, 9.536, 7.21], [6.412, 2.776, 9.589], [3.847, 7.892, 7.764], [10.145, 0.27, 12.614], [3.892, 2.138, 5.741], [4.679, 3.568, 7.753], [0.535, 7.675, 8.098], [0.061, 2.708, 6.289], [7.973, 3.481, 11.559], [7.195, 4.681, 5.791], [7.486, 8.92, 6.378], [1.434, 8.998, 8.342], [0.747, 5.16, 5.279], [1.038, 10.052, 13.009], [3.81, 9.864, 5.918], [0.049, 7.184, 9.594], [7.427, 0.833, 10.878], [5.755, 8.17, 12.512], [2.931, 1.828, 12.241], [7.202, 4.192, 7.329], [10.064, 4.243, 5.94], [7.37, 6.18, 11.706], [3.375, 6.204, 11.084], [5.148, 2.332, 8.681], [7.341, 6.294, 5.73], [0.371, 0.977, 8.545], [3.597, 5.198, 13.873], [2.219, 0.158, 10.252], [2.702, 7.331, 5.406], [9.688, 4.899, 7.392], [8.979, 2.593, 8.365], [5.714, 4.137, 5.313], [1.881, 5.742, 10.704], [4.948, 4.533, 14.502], [8.23, 5.034, 9.527], [9.943, 1.676, 7.414], [3.35, 7.787, 11.613], [5.21, 1.019, 7.694], [4.382, 10.286, 11.659], [9.986, 0.852, 23.879], [5.109, 6.93, 19.413], [0.648, 7.354, 12.336], [1.236, 3.245, 21.863], [2.989, 4.662, 22.345], [1.236, 2.0, 23.451], [8.242, 7.244, 23.454], [1.266, 3.605, 19.665], [6.488, 4.663, 22.344], [8.183, 3.427, 19.6], [1.366, 7.267, 17.934], [6.889, 6.728, 18.088], [1.325, 4.637, 18.011], [6.298, 0.623, 16.986], [5.16, 1.077, 18.655], [8.248, 8.494, 21.872], [5.438, 6.243, 16.738], [1.238, 5.773, 22.064], [9.989, 9.908, 22.357], [1.24, 8.494, 21.871], [1.39, 0.367, 19.776], [1.161, 0.016, 17.816], [9.992, 8.541, 23.834], [2.988, 8.543, 23.827], [8.238, 1.997, 23.449], [2.986, 3.295, 23.82], [2.611, 2.004, 19.721], [8.302, 9.094, 19.616], [9.987, 3.293, 23.825], [4.737, 0.524, 22.061], [4.594, 3.93, 18.008], [6.19, 9.578, 15.713], [9.084, 9.635, 17.802], [0.429, 8.405, 15.401], [4.854, 8.893, 19.513], [1.846, 8.869, 16.916], [4.74, 5.777, 22.056], [3.016, 9.757, 20.156], [6.485, 3.294, 23.815], [3.043, 4.567, 20.166], [2.986, 9.911, 22.354], [8.984, 1.94, 14.602], [2.993, 6.1, 23.873], [5.458, 1.954, 15.829], [8.24, 0.521, 22.065], [9.934, 4.542, 20.094], [10.377, 2.069, 16.002], [10.066, 9.973, 20.246], [2.987, 0.854, 23.876], [3.772, 8.526, 17.616], [1.235, 0.522, 22.066], [4.735, 3.25, 21.861], [6.487, 9.912, 22.353], [7.864, 4.771, 18.122], [6.489, 6.1, 23.872], [7.913, 1.831, 18.4], [8.243, 3.245, 21.863], [8.24, 5.774, 22.061], [9.657, 1.04, 17.572], [4.6, 2.787, 19.597], [4.736, 2.0, 23.445], [4.741, 7.247, 23.451], [9.988, 6.098, 23.877], [9.989, 4.66, 22.349], [6.371, 3.837, 20.185], [1.239, 7.245, 23.456], [6.517, 9.8, 20.327], [6.49, 8.542, 23.825], [0.001, 2.007, 19.225], [4.739, 8.499, 21.869], [6.485, 0.854, 23.874], [1.587, 8.359, 13.79], [0.568, 4.561, 15.247], [3.134, 6.666, 14.414], [4.339, 2.4, 13.806], [2.552, 3.982, 14.088], [6.558, 8.764, 18.195], [7.891, 3.474, 14.975], [0.914, 2.95, 10.985], [9.007, 10.428, 13.751], [8.509, 8.883, 15.453], [9.997, 6.119, 18.115], [4.758, 8.033, 15.554], [8.505, 7.17, 19.412], [2.921, 9.174, 15.156], [6.218, 4.076, 16.207], [8.163, 0.755, 16.075], [8.364, 7.014, 16.741], [3.96, 5.303, 12.263], [3.459, 5.83, 18.334]]}, "structure_after_r2SCAN": {"cell_angstrom": [10.5, 10.5, 29.0], "elements": "O O O Si O O Si O O Si Si Si O O Si Si O Si O Si O Si Si Si O O Si O Si O O O Si Si O O Si O O Si O O Si O O O O O O O O O O Si O Si Si O O Si O O O O O O O O Si O O O O O O O Hf Hf Hf Hf Hf Hf O Hf O Hf O O O O Hf O Hf O O O Hf O O Hf O O O O O O Hf Hf O O O O Hf Hf O O O O O O O O O O Hf O O O O O Hf Hf Hf Hf O Hf O Hf O O O O O Hf Tl O Y O O O Tl O Y Y Y O O Y O O O Y", "tags": "100100001000001110111101111100100010100001000010111100110001100001110101211222212111111212221122221122111111212121212111212221212211222212121221111111111111111111", "positions_angstrom": [[10.459, 1.809, 12.372], [1.394, 6.51, 7.378], [8.62, 4.161, 5.121], [0.434, 6.5, 10.98], [8.257, 10.079, 8.66], [5.277, 7.773, 5.592], [3.845, 8.242, 6.16], [9.301, 0.424, 6.559], [5.19, 8.536, 9.881], [4.896, 7.31, 8.871], [1.675, 0.043, 8.746], [8.517, 4.153, 8.249], [9.757, 8.275, 7.292], [2.667, 0.768, 7.709], [8.411, 10.049, 10.31], [6.949, 2.296, 11.065], [5.847, 2.215, 12.189], [6.628, 7.547, 6.446], [4.316, 6.079, 9.708], [3.448, 1.024, 11.015], [4.073, 1.954, 9.837], [7.307, 7.731, 12.245], [4.367, 3.67, 6.163], [4.65, 8.768, 11.363], [9.963, 10.148, 10.8], [9.906, 5.307, 11.412], [8.335, 5.002, 11.121], [7.758, 7.854, 13.755], [2.022, 5.938, 5.995], [6.277, 7.185, 8.013], [7.841, 8.696, 11.041], [3.202, 4.806, 6.029], [3.911, 0.792, 6.699], [8.727, 9.536, 7.21], [6.467, 2.69, 9.539], [3.847, 7.892, 7.764], [10.475, 0.169, 12.273], [3.892, 2.138, 5.741], [4.679, 3.568, 7.753], [0.535, 7.675, 8.098], [0.061, 2.708, 6.289], [8.016, 3.469, 11.52], [7.195, 4.681, 5.791], [7.486, 8.92, 6.378], [1.434, 8.998, 8.342], [0.747, 5.16, 5.279], [1.387, 10.01, 12.664], [3.81, 9.864, 5.918], [-0.002, 7.19, 9.571], [7.662, 0.847, 10.902], [5.685, 8.144, 12.446], [2.994, 1.927, 12.226], [7.202, 4.192, 7.329], [10.064, 4.243, 5.94], [7.404, 6.182, 11.72], [3.344, 6.196, 11.004], [5.148, 2.332, 8.681], [7.341, 6.294, 5.73], [0.371, 0.977, 8.545], [3.861, 5.239, 13.794], [2.245, 0.215, 10.231], [2.702, 7.331, 5.406], [9.688, 4.899, 7.392], [8.979, 2.593, 8.365], [5.714, 4.137, 5.313], [1.858, 5.782, 10.585], [5.322, 4.638, 14.152], [8.207, 5.043, 9.519], [9.943, 1.676, 7.414], [3.319, 7.793, 11.54], [5.21, 1.019, 7.694], [4.386, 10.308, 11.616], [10.523, 1.118, 23.357], [5.646, 7.139, 18.939], [0.681, 7.349, 12.301], [1.774, 3.512, 21.341], [3.527, 4.929, 21.823], [1.774, 2.266, 22.929], [8.78, 7.511, 22.932], [1.797, 3.865, 19.147], [7.026, 4.93, 21.822], [8.738, 3.64, 19.103], [1.978, 7.515, 17.598], [7.419, 6.877, 17.694], [1.85, 4.877, 17.483], [6.803, 0.91, 16.654], [5.655, 1.358, 18.27], [8.785, 8.76, 21.35], [6.016, 6.482, 16.264], [1.776, 6.039, 21.542], [10.527, 10.175, 21.835], [1.778, 8.761, 21.349], [1.941, 0.637, 19.283], [1.708, 0.25, 17.331], [10.53, 8.807, 23.312], [3.525, 8.809, 23.305], [8.775, 2.264, 22.927], [3.524, 3.561, 23.298], [3.136, 2.277, 19.202], [8.829, 9.299, 19.155], [10.524, 3.56, 23.303], [5.275, 0.791, 21.539], [5.144, 4.204, 17.508], [6.573, 9.9, 15.391], [9.642, 9.81, 17.336], [0.885, 8.538, 15.169], [5.388, 9.102, 19.027], [2.434, 9.074, 16.514], [5.277, 6.043, 21.534], [3.554, 10.016, 19.637], [7.023, 3.56, 23.293], [3.58, 4.827, 19.64], [3.524, 10.177, 21.832], [9.402, 2.02, 14.149], [3.53, 6.366, 23.351], [5.962, 2.226, 15.513], [8.778, 0.787, 21.543], [10.469, 4.803, 19.584], [10.863, 2.199, 15.472], [10.593, 10.256, 19.729], [3.525, 1.121, 23.354], [4.354, 8.731, 17.156], [1.773, 0.789, 21.544], [5.273, 3.517, 21.339], [7.025, 10.178, 21.831], [8.391, 4.937, 17.612], [7.027, 6.367, 23.35], [8.44, 2.009, 17.954], [8.781, 3.511, 21.341], [8.778, 6.04, 21.539], [10.202, 1.221, 17.103], [5.113, 3.11, 19.123], [5.274, 2.266, 22.923], [5.278, 7.513, 22.929], [10.526, 6.365, 23.355], [10.527, 4.926, 21.827], [6.931, 4.119, 19.678], [1.777, 7.512, 22.934], [7.047, 10.056, 19.809], [7.028, 8.809, 23.303], [0.522, 2.278, 18.696], [5.276, 8.765, 21.347], [7.023, 1.12, 23.352], [1.949, 8.366, 13.534], [0.798, 4.703, 15.025], [3.431, 6.709, 14.32], [4.492, 2.439, 13.78], [2.899, 4.015, 14.224], [7.153, 8.928, 17.739], [8.436, 3.629, 14.498], [1.097, 3.065, 10.617], [9.385, 10.38, 13.446], [8.883, 9.062, 15.228], [10.566, 6.423, 17.666], [5.378, 8.219, 14.995], [9.042, 7.371, 18.986], [3.407, 9.283, 14.675], [6.778, 4.332, 15.726], [8.648, 0.933, 15.678], [8.918, 7.17, 16.353], [3.909, 5.266, 12.143], [3.99, 6.106, 17.774]]}, "run_times": ["melt and quench of 2 cells with the learned potential PET-MAD, 64 runs (162 atoms): 1,993 to 5,493 s each on 4 vCPUs (AMD EPYC, Intel Xeon).", "r²SCAN relaxation, 126 runs (162 atoms): 98 to 1,571 s each on 16 vCPUs (AMD EPYC, Intel Xeon).", "HSE06 single point, 3 runs (162 atoms): 834 to 1,563 s each on 16 vCPUs (Intel Xeon)."]}